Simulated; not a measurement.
{"formula": "Ag5Ga7", "space_group": "C2/m", "property": "Bader charges", "method": {"name": "r²SCAN, with Bader's analysis of the density", "program": "our DFT code", "known_error": "In our tests on over 100 crystals, our DFT code's and VASP's mean charges of an element differed by 0.01 e in the median, and by about 0.3 e at most, in perchlorates, where our DFT code's match a calculation with all the electrons."}, "notes": ["A Bader charge is not an oxidation state: in a salt it's usually smaller, and in an alloy it also counts how the atoms share the space.", "Our own script averages the atoms' charges, and gives any maximum of the density on a bond between two like atoms of a non-metal or metalloid to those atoms.", "Electrons between the atoms, as in an electride, count as an atom's unless the density has a maximum there."], "values": {"mean_charges_e": {"Ag": -0.15, "Ga": 0.11}, "mean_basin_volumes_Å3": {"Ag": 19.9, "Ga": 17.1}}, "structure": {"cell": {"a": 13.347, "b": 3.003, "c": 11.851, "beta": 112.61}, "sites": [["Ag", "2a", 0, 0, 0], ["Ag", "4i", 0.1637, 0, 0.3919], ["Ag", "4i", 0.2218, 0, 0.174], ["Ga", "2d", 0, 0.5, 0.5], ["Ga", "4i", 0.0408, 0, 0.7578], ["Ga", "4i", 0.173, 0, 0.6272], ["Ga", "4i", 0.3492, 0, 0.0385]], "relaxed_in": "r²SCAN", "starting_structure": "a calculated one from the Alexandria database"}, "ground_state": {"method": "r²SCAN", "program": "our DFT code", "energy_above_hull_meV_per_atom": 123, "magnetic_order": "none"}, "run_times": {"this_property": ["Our DFT code, r²SCAN single point with Bader charges (12 atoms, 432 k-points): 19 s on 16 vCPUs (Intel Xeon)."]}}